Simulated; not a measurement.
{"formula": "K3NaPu2O9", "space_group": "P-3m1", "property": "Bader charges", "method": {"name": "r²SCAN+U (U = 1 eV on Pu), with Bader's analysis of the density", "program": "our DFT code", "known_error": "In our tests on over 100 crystals, our DFT code's and VASP's mean charges of an element differed by 0.01 e in the median, and by about 0.3 e at most, in perchlorates, where our DFT code's match a calculation with all the electrons."}, "notes": ["Sites are numbered by element in the order of the structure's list, and are given only where an element's atoms differ by 0.05 e or more.", "A Bader charge is not an oxidation state: in a salt it's usually smaller, and in an alloy it also counts how the atoms share the space.", "Our own script averages the atoms' charges, and gives any maximum of the density on a bond between two like atoms of a non-metal or metalloid to those atoms.", "The values leave out spin–orbit coupling.", "The remaining notes are on the crystal's structure and ground state.", "With spin–orbit coupling a gap in r²SCAN+U is usually too narrow, so it needn't be nearer the real one than the gap without.", "r²SCAN+U can choose the wrong magnetic order, or give one to a crystal that really has none."], "caution": "The crystal's structure or ground state is in some doubt; see the notes after the results.", "structure": {"cell": {"a": 5.977, "c": 7.397}, "sites": [["K", "1a", 0, 0, 0], ["K", "2d", "1/3", "2/3", 0.3503], ["Na", "1b", 0, 0, 0.5], ["Pu", "2d", "1/3", "2/3", 0.837], ["O", "3e", 0.5, 0, 0], ["O", "6i", 0.1818, 0.8182, 0.6896]], "relaxed_in": "r²SCAN+U (U = 1 eV on Pu)", "starting_structure": "a calculated one from the Alexandria database"}, "values": {"mean_charges_e": {"K": 0.87, "Na": 0.89, "Pu": 2.73, "O": -0.99}, "charges_of_unlike_sites_e": {"O1": -1.04, "O2": -0.97}, "mean_basin_volumes_Å3": {"K": 18.6, "Na": 8.0, "Pu": 13.1, "O": 15.4}}, "ground_state": {"method": "r²SCAN+U", "program": "our DFT code", "energy_above_hull_meV_per_atom": 70, "magnetic_order": "antiferromagnetic"}, "notes_on_the_results": {"notes": ["The remaining notes are on the crystal's structure and ground state.", "The ground state's moments on plutonium are the spins alone, without the orbital moments that spin–orbit coupling brings. The real moments on plutonium, and their order, may be quite different, or they may vanish."]}, "run_times": {"this_property": ["Our DFT code, r²SCAN+U single point with Bader charges (15 atoms, 240 k-points, spin-polarised): 39 s on 16 vCPUs (Intel Xeon)."]}}